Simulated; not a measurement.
{"formula": "BaCdPF", "space_group": "P4/nmm", "property": "lattice thermal conductivity", "of": {"temperature_K": 600}, "method": {"name": "the phonons' Boltzmann equation with three-phonon, four-phonon and isotope scattering, and wave-like tunnelling between branches, on forces from r²SCAN", "program": "The DFT code, phono3py 4.13 and FourPhonon 1.3, with our own scripts for the force constants", "known_error": "In our tests near 300 K, some in PBEsol, crystals that were too anharmonic for this method or had imaginary modes came out at 0.3 to 4 times the measured value."}, "notes": ["The crystal is taken as perfectly ordered, and any mixing of its elements on one kind of site, as in a solid solution, would usually lower the conductivity, and greatly if their masses differ widely.", "Wavevectors q are in the reciprocal axes of the conventional cell.", "The remaining notes are on the crystal's structure and ground state.", "The gap in r²SCAN is typically 20 to 30% too narrow, by our tests."], "caution": "Some of these results are doubtful; see the notes after them.", "structure": {"origin_choice": 2, "cell": {"a": 4.347, "c": 9.529}, "sites": [["Ba", "2c", 0.25, 0.25, 0.3419], ["Cd", "2a", 0.75, 0.25, 0], ["P", "2c", 0.25, 0.25, 0.831], ["F", "2b", 0.75, 0.25, 0.5]], "relaxed_in": "r²SCAN", "starting_structure": "a calculated one from the Materials Project"}, "values": {"conductivity_W_per_m_K": null}, "ground_state": {"method": "r²SCAN", "program": "dft", "energy_above_hull_meV_per_atom": 0, "magnetic_order": "none"}, "notes_on_the_results": {"notes": ["The conductivity isn't settled, since in displacements as large as thermal motion's at 600 K the cubic forces are 31.1% of the harmonic ones, and we trust force constants of the lattice at rest only up to 30%. Its phonons' widths are on average 5.0% of their frequencies. The fitted force constants give no imaginary phonon.", "The solution itself came to 2.04 W/(m K), as a mean over directions. That and the figures below may be far off, and count as no values. In our tests, crystals that were too anharmonic mostly came out at 0.4 to 0.9 times their measured conductivities, but CuI at 4 times. The force constants were fitted to the forces in 90 randomly displaced supercells, with Born charges found by perturbation theory with r²SCAN.", "By direction, the solution came to 2.37 W/(m K) in the plane of a and b, and 1.37 along c.", "The heat capacity is 1.81 MJ/(m³ K). In displacements as large as classical thermal motion's, the cubic forces are 31% of the harmonic ones. The strongest bonds set that figure, which says little of a loosely held atom. Over all the modes, most of which carry little heat, the phonons' widths are on average 5.0% of their frequencies. Four-phonon collisions make 17% of the scattering of those that carry the heat.", "Half of the heat is carried by phonons below 47 cm⁻¹, and nine tenths below 102, in a spectrum that reaches 337 and whose widest gap runs from 139 to 171. Half is carried by free paths of over 14 nm, in modes that hold 1.5% of the heat capacity. Half is carried by phonons that are faster than 2.0 km/s, and half by those that live longer than 6.3 ps. These medians follow whichever modes still carry the heat, so more scattering can raise them.", "By frequency, in steps of 20 cm⁻¹ from zero, the shares of the heat are 13, 30, 24, 14, 8, 4, 1, 0, 0 and 1%, with 5% above 200. By branch, counted from the lowest at each wavevector, the first 6 carry 22, 17, 28, 4, 6 and 5%, and the other 18 together 17%.", "These are the 8 modes with the largest shares of the heat on this mesh of 1,183 wavevectors, each with its number of equivalent wavevectors, its frequency, speed and lifetime, and their joint share: branch 3 at q = (1/13, 0, 0), ×4, 26 cm⁻¹, 4.3 km/s, 36 ps, 5.7%; branch 3 at q = (0, 0, 1/7), ×2, 18 cm⁻¹, 3.5 km/s, 96 ps, 3.9%; branch 3 at q = (1/13, 0, 1/7), ×8, 32 cm⁻¹, 4.0 km/s, 14 ps, 3.1%; branch 1 at q = (1/13, 0, 1/7), ×8, 16 cm⁻¹, 2.0 km/s, 45 ps, 2.5%; branch 3 at q = (1/13, 1/13, 0), ×4, 33 cm⁻¹, 3.8 km/s, 24 ps, 2.4%; branch 1 at q = (1/13, 0, 0), ×4, 12 cm⁻¹, 2.0 km/s, 56 ps, 1.9%; branch 3 at q = (1/13, 1/13, 1/7), ×8, 38 cm⁻¹, 3.7 km/s, 10 ps, 1.8%; branch 2 at q = (1/13, 1/13, 0), ×4, 23 cm⁻¹, 2.5 km/s, 29 ps, 1.2%. The modes nearest Γ also stand for the longer waves that the mesh misses, so their shares, and those of the lowest frequencies, depend on the mesh. The four-phonon rates are sampled at random, so the lifetime and share of a mode that is scattered mostly that way can be far off.", "It would be 23% higher without four-phonon scattering, the same with one isotope of each element, and 3% lower by relaxation times, which treat every collision as resisting the flow. Tunnelling between modes gives 9% of it, or 0.18 W/(m K), which is left out of the shares of the heat above. Our own correction for the longest sound waves, which phono3py's mesh samples poorly, gives 10% of the conductivity. In grains of 100 nm, whose walls scatter every phonon, it is 1.61 W/(m K), or 79% as much. That includes 0.18 W/(m K) of tunnelling, which was calculated again with the walls' scattering added to the modes' widths. Of the heat in those grains, tunnelling aside, half is carried below 54 cm⁻¹ and nine tenths below 111, and the lowest three branches carry 60%. With tunnelling, the conductivity within such a grain is 1.92 W/(m K) along a, 1.92 along b and 0.97 along c. Tunnelling isn't calculated again for the mean values without four-phonon scattering and with one isotope of each element, but is held at 0.18 W/(m K).", "By the fitted force constants, the lowest optical mode at Γ is 56 cm⁻¹, moving the atoms mostly perpendicular to c, with 50% of its kinetic energy on Cd and 42% on Ba; and the lowest mode of the waves that double the cell, at Z, is 37 cm⁻¹, moving the atoms mostly perpendicular to c, with 81% of its kinetic energy on Cd and 14% on P. Under 40 cm⁻¹ the fit can be off by tens of cm⁻¹, and can hide a weak instability. A mode can be low because its atoms are heavy, so these shares needn't show which atom is held most loosely.", "At 600 K its phonons are strongly damped. Heat then also shifts their frequencies, which is left out, and can change the value by a third or more.", "A separate calculation of its harmonic spectrum, by frozen waves, found no imaginary mode at its own wavevectors."]}, "run_times": {"this_property": ["Drawing of randomly displaced supercells: 1 s on 4 vCPUs (AMD EPYC).", "r²SCAN single point, 48 runs: from 8 s (40 atoms, 2×2×2 k-mesh) to 24 s (40 atoms, 3×3×3 k-mesh) on 16 vCPUs (AMD EPYC), summing to 8.7 min.", "r²SCAN single point, 46 runs: from 16 s (24 atoms, 12 k-points) to 33 s (32 atoms, 12 k-points) on 4 vCPUs (AMD EPYC), summing to 17 min.", "r²SCAN DFPT permittivity and Born charges with their ground state (8 atoms, 128 k-points, 432-point k-mesh for the density and further k-points of its own for the field's response): 40 s on 16 vCPUs (AMD EPYC).", "phono3py and FourPhonon, phonon Boltzmann transport with three-phonon scattering and randomly sampled four-phonon processes, after a fit of force constants to given forces (8 atoms, 1,183 three-phonon q-points): 4.2 min on 16 vCPUs (AMD EPYC).", "Together these used 4.7 vCPU-hours."]}}